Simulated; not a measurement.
{"formula": "NaYbP2S6", "space_group": "P-1", "property": "orbital make-up of the electronic states", "method": {"name": "r²SCAN, with Löwdin's projections of the states", "program": "our DFT code", "known_error": "In our tests on 61 crystals, our DFT code and VASP agreed within 0.05 eV on a centre and 1 point on a share nine times in ten, but another choice of orbitals often changes a share by 10 to 60% of itself, and typically moves a centre by 0.1 eV, or by 0.3 for an early metal's d and 0.7 for a metal's p."}, "notes": ["Our DFT code projects the states on free atoms' orbitals, made orthogonal by Löwdin's method, and our own script averages over energy, so counts and shares are approximate.", "A shell's centre is the mean energy of the middle 80% of its filled states, over all its element's atoms, and its marks are the means around their 10% and 90% points. Its count includes its share of the bonds, so a formally empty shell has one too.", "Energies are from the Fermi level, and states are counted down to −12 eV, or −17 for Yb 5d, P 3p and S 3p. A shell may have gaps between its marks, so its centre is a mean and needn't be a level. Weight in a distant band can pull a mark far out, and the centre too.", "Densities of states are of both spins, and are converged to about 5%, except beside narrow peaks and in dips. Those at the Fermi level are averaged over about 0.1 eV, so beside a steep edge they take in its tail.", "The rest of the states lies in shells that aren't named, such as most elements' outer s, or in no orbital, as between the atoms. Most metals' empty p shells aren't projected on, so their neighbours' counts and shares take in part of that weight.", "The d shell of Yb is wide enough to take in part of the neighbours' states, so its weight in the filled states and at the Fermi level can be too high.", "These states are calculated without spin–orbit coupling, which would split Yb 4f.", "The remaining notes are on the crystal's structure and ground state.", "r²SCAN binds trivalent Yb too weakly, by about 0.6 eV for each Yb atom beyond its usual error, and divalent YbCl₂ by 0.4, in our tests against measurement. It also puts Yb's filled 4f levels too high, which narrows the gap of a compound of divalent Yb or closes it.", "r²SCAN can give a metal moments that are too large, or that the real one lacks, and can choose the wrong order."], "caution": "The crystal's structure or ground state is in some doubt; see the notes after the results.", "structure": {"cell": {"a": 6.935, "b": 7.127, "c": 9.165, "alpha": 86.99, "beta": 87.95, "gamma": 88.47}, "sites": [["Na", "2i", 0.0333, 0.1053, 0.2174], ["Yb", "2i", 0.4785, 0.6182, 0.2474], ["P", "2i", 0.1501, 0.5366, 0.5281], ["P", "2i", 0.4343, 0.8907, 0.9355], ["S", "2i", 0.1497, 0.533, 0.7482], ["S", "2i", 0.2062, 0.7958, 0.0605], ["S", "2i", 0.2012, 0.7886, 0.427], ["S", "2i", 0.33, 0.3355, 0.4476], ["S", "2i", 0.3572, 0.3161, 0.0636], ["S", "2i", 0.3686, 0.0192, 0.7426]], "relaxed_in": "r²SCAN", "starting_structure": "a measured one from the Crystallography Open Database"}, "values": {"filled_shells": {"Yb 5d": {"electrons_per_atom": 1.8, "centre_eV": null, "lower_mark_eV": null, "upper_mark_eV": -0.8}, "Yb 4f": {"electrons_per_atom": 13.3, "centre_eV": -1.51, "lower_mark_eV": -2.2, "upper_mark_eV": -0.8}, "P 3p": {"electrons_per_atom": 2.9, "centre_eV": null, "lower_mark_eV": null, "upper_mark_eV": -2.8}, "S 3p": {"electrons_per_atom": 4.6, "centre_eV": -2.18, "lower_mark_eV": -5.5, "upper_mark_eV": -0.5}}, "states_at_the_fermi_level_per_eV_per_atom": 0.53, "mean_states_per_eV_per_atom_in_ranges_from_the_fermi_level": {"−1.5 to 0 eV": 1.13, "−0.3 to 0 eV": 0.5, "0 to 0.3 eV": 0.32, "0 to 1.5 eV": 0.065}, "shares_at_the_fermi_level_percent": {"Yb 4f": 56, "S 3p": 39, "P 3p": 1, "Yb 5d": 1, "the rest": 2}, "states_at_the_fermi_level_per_eV_per_atom_of_its_element": {"Yb 5d": 0.063, "Yb 4f": 2.95, "P 3p": 0.034, "S 3p": 0.34}}, "ground_state": {"method": "r²SCAN", "program": "our DFT code", "energy_above_hull_meV_per_atom": 0, "magnetic_order": "ferromagnetic", "kind_of_order_is_decided_in_this_method": false}, "notes_on_the_results": {"notes": ["Part of Yb 5d lies far down, among the s bands, which pull its lower mark down to −13.8 eV, and can pull its centre too, which comes out at −5.00 eV, so neither is given as a value.", "Part of P 3p lies far down, among the s bands, which pull its lower mark down to −12.8 eV, and can pull its centre too, which comes out at −7.01 eV, so neither is given as a value.", "Within 1.5 eV of the Fermi level the density of states, per eV and atom and averaged over about 0.1 eV, is highest (1.90) at the lower end of that range. Within 1.5 eV of the Fermi level it is lowest (0.000) at the upper end of that range.", "The remaining notes are on the crystal's structure and ground state.", "Learned potentials relaxed some other structures of this formula and put them higher, and DFT didn't calculate them, so one may still be lower.", "The magnetic order is undecided, since the lowest states are too close to rank with confidence.", "With an open 4f shell on Yb, the crystal may really have a gap: in our tests r²SCAN left none in NaYbS₂, to which HSE06 gave 2.2 eV."]}, "run_times": {"this_property": ["Our DFT code, r²SCAN single point with density of states (20 atoms, 100 k-points, 630-point k-mesh for the density of states, spin-polarised): 5.8 min on 16 vCPUs (AMD EPYC)."]}}